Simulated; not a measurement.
{"formula": "CoPd7", "space_group": "I4/mmm", "property": "optical response and colour of a metal", "method": {"name": "r²SCAN", "program": "dft", "known_error": "In our tests on 21 metals, its reflectance near 633 nm missed the measured one by 4 percentage points in the median, but by 19 to 28 in copper, TiN and AuAl₂, and in an earlier test by 38 in VN."}, "notes": ["The spectrum is that of independent particles, without local fields or spin–orbit coupling. The free electrons' damping isn't calculated, but taken as 0.1 eV. The transitions between bands are smeared by 0.1 eV, and their lifetimes, which would smooth peaks and dips, are left out.", "A reflectance is a flat surface's at normal incidence, and the colour is that of its mirror reflection in daylight. They and ε are means over polarisations. The film is free-standing and has that mean ε, and the sunlight is AM1.5G. The sphere is far smaller than the wavelength, and a value for a range is a mean over photon energy.", "These are the figures of the magnetic order that is given, and can change much with that order. The plasma energy and colour can be far off if the moments are false.", "The lowest plasmon is taken as the first energy at which ε₁ rises through zero with an ε₂ under 2, or under 5 if that zero is sharp. The strongest peak of energy loss can lie far higher.", "The remaining notes are on the crystal's structure and ground state.", "r²SCAN puts the magnetic metals Cr, Fe and Co too low in energy beside many of their compounds, so one that has been made can seem unstable, most of all where that element is among its competing phases.", "r²SCAN can give a metal moments that are too large, or that the real one lacks, and can choose the wrong order."], "structure": {"cell": {"a": 3.863, "c": 15.661}, "sites": [["Co", "2a", 0, 0, 0], ["Pd", "2b", 0, 0, 0.5], ["Pd", "4e", 0, 0, 0.2513], ["Pd", "8g", 0, 0.5, 0.121]], "relaxed_in": "r²SCAN", "starting_structure": "a calculated one from the Alexandria database"}, "values": {"unscreened_plasma_energy_of_free_electrons_eV": 5.61, "least_unscreened_plasma_energy_over_polarisations_eV": 4.86, "polarisation_of_plasmon_and_onset": "across c", "lowest_plasmon_eV": 7.87, "interband_onset_eV": null, "reflectance_percent": {"450 nm": 67, "550 nm": 70, "633 nm": 72, "650 nm": 73}, "permittivity_at_633_nm": {"ε1": -17, "ε2": 21}, "interband_ε2": {"0.5 eV": 86, "0.75 eV": 61, "1 eV": 57, "1.25 eV": 42, "1.5 eV": 32, "2 eV": 20, "3 eV": 10, "5 eV": 5.1}, "plasmonic_quality_−ε1/ε2_at_633_nm": 0.79, "colour_CIELAB": {"L*": 87, "a*": 1, "b*": 3, "C*": 3}, "sunlight_absorbed_by_an_opaque_piece_percent": 26, "daylight_through_a_10_nm_film_percent": 21, "width_of_hyperbolic_range_eV": 0.0, "absorption_of_a_small_sphere_in_water_um2_per_um3": {"400 to 700 nm": 14, "700 to 1350 nm": 2.9}, "mean_interband_ε2_from_800_to_2500_nm": 53}, "ground_state": {"method": "r²SCAN", "program": "dft", "energy_above_hull_meV_per_atom": 11, "magnetic_order": "ferromagnetic"}, "notes_on_the_results": {"notes": ["The free electrons' plasma energy is 5.61 eV (6.0 across c and 4.9 along c). The plasmon is given for light polarised across c, where the crystal conducts best. With the transitions between bands, the lowest plasmon lies at 7.87 eV, where that polarisation's ε₁ rises through zero and ε₂, with the free electrons' part, is 1.6. By axis, the lowest plasmons are: 7.87 eV across c and 7.76 eV along c.", "For light polarised across c, the ε₂ of the transitions between bands is already over 1 at 0.3 eV, the lowest energy that is looked at, so no onset is given. A clear window, in which it stays under 1 just above the plasmon, is looked for only where the plasmon lies under 5 eV.", "The absorption of a small sphere of it in water has no strong, clear peak between 0.5 and 5 eV, but rises to 102 μm² per μm³ by 5 eV. The sphere's plasmon needs ε₁ near −3.5 and a small ε₂.", "From 7.77 eV to 7.87 eV, ε₁ is negative for one polarisation and positive for another. But to count as hyperbolic it has to be larger in size than ε₂ in both, and no such range is 0.05 eV wide. Within that stretch it comes nearest at 7.82 eV, where ε is −0.06 + 1.6i across c and 0.08 + 1.6i along c."]}, "run_times": {"this_property": ["r²SCAN single point with independent-particle optics (8 atoms, 784 k-points, 77 empty bands, spin-polarised): 67 min on 4 vCPUs (AMD EPYC)."]}}